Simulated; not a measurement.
{"formula": "Ni9Ge2As", "space_group": "P4/mmm", "property": "relaxed structure and formation energy", "method": {"name": "r²SCAN", "program": "dft", "known_error": "On alloys and other crystals with few anions or none in our tests, it missed measured formation enthalpies by 0.05 eV per atom and volumes by 1.5% on average. Its competing phases and elements may have used any of our builds. Put on one zero, their energies agreed within 0.13 meV per atom in nine of ten, but about one magnetic run in fifty ended in another state."}, "notes": ["A learned potential took the relaxation's first steps, and DFT finished it. No distortion of lower symmetry was looked for, except any that an order of spins or orbitals brings, so the crystal may be unstable against one.", "The hull is built from a list of measured and predicted phases of these elements, in the same method. Most of those were relaxed by a learned potential and then loosely by DFT, which in a few left the potential's cell as it was.", "In our tests the cohesive energies of 22 transition metals missed by 0.4 eV per atom on average, and a compound carries its elements' errors in proportion.", "The states at the Fermi level are averaged over about 0.1 eV.", "A label such as Ni1 counts that element's sites, in the structure's order.", "The formation energy is relative to ferromagnetic fcc Ni, diamond Ge and black As (not its usual form).", "Our list of phases has no other structure of this formula, so none was compared."], "structure": {"cell": {"a": 3.537, "c": 10.616}, "sites": [["Ni", "1a", 0, 0, 0], ["Ni", "2e", 0, 0.5, 0.5], ["Ni", "2g", 0, 0, 0.3327], ["Ni", "4i", 0, 0.5, 0.1668], ["Ge", "2h", 0.5, 0.5, 0.3352], ["As", "1c", 0.5, 0.5, 0]], "relaxed_in": "r²SCAN", "before_relaxation": {"source": "a calculated one from the Alexandria database", "space_group": "P4/mmm", "cell": {"a": 3.582, "c": 10.736}, "sites": [["Ni", "1a", 0, 0, 0], ["Ni", "2e", 0, 0.5, 0.5], ["Ni", "2g", 0, 0, 0.3327], ["Ni", "4i", 0, 0.5, 0.1668], ["Ge", "2h", 0.5, 0.5, 0.335], ["As", "1c", 0.5, 0.5, 0]]}}, "values": {"formation_energy_eV_per_atom": -0.207, "energy_above_hull_meV_per_atom": 20, "cohesive_energy_eV_per_atom": 4.58, "band_gap_eV": 0.0, "states_at_fermi_level_per_eV_per_atom": 0.37, "unenhanced_sommerfeld_coefficient_mJ_per_K2_per_mol_of_atoms": 0.88, "density_g_per_cm3": 9.36, "volume_Å3_per_atom": 11.07, "magnetic_order": "none", "dimensions_of_bonding": 3, "is_polar": false, "nearest_neighbours_Å": {"Ni–Ge": 2.49, "Ni–As": 2.5, "Ni–Ni": 2.5}, "neighbours": {"Ni1": "4 As at 2.50 Å and 8 Ni at 2.50 Å", "Ni2": "4 Ge at 2.49 Å and 8 Ni (4 at 2.50 and 4 at 2.51 Å) [cuboctahedron]", "Ni3": "8 Ni (4 at 2.50 and 4 at 2.51 Å) and 4 Ge at 2.50 Å [cuboctahedron]", "Ni4": "8 Ni at 2.50 Å, 2 As at 2.50 Å and 2 Ge at 2.51 Å", "Ge": "12 Ni (4 at 2.49, 4 at 2.50 and 4 at 2.51 Å) [cuboctahedron]", "As": "12 Ni at 2.50 Å [AsNi₁₂ cuboctahedron]"}, "shortest_distances_of_other_pairs_Å": {"Ge–Ge": 3.5}, "lowest_mixture_of_other_formulas": [{"formula": "Ni3Ge", "space_group": "Pm-3m", "share_of_atoms": 0.667, "formation_energy_eV_per_atom": -0.244, "structure_is_from": "the Materials Project"}, {"formula": "Ni12As5", "space_group": "I4/m", "share_of_atoms": 0.283, "formation_energy_eV_per_atom": -0.224, "structure_is_by_analogy": true}, {"formula": "Ni", "share_of_atoms": 0.05}], "energy_above_that_mixture_meV_per_atom": 20}, "notes_on_the_results": {"notes": ["Through its 4 As, Ni1 shares edges with 12 Ni, and corners with 20 Ni (Ni–As–Ni 120 to 180°). Through its 2 As, Ni4 shares edges with 3 Ni, and corners with 16 Ni (Ni–As–Ni 60 to 180°). That count leaves out Ge.", "The relaxed crystal is itself among the listed phases, one from Alexandria.", "No lower state came from starting with parallel or opposed spins."]}, "run_times": {"relaxation_and_ground_state": ["The learned potential PET-OMat, first guess at the structure, which DFT may not use (12 atoms): 8 s on 4 vCPUs (AMD EPYC).", "r²SCAN single point, 10 runs (12 atoms): from 9 s (256 k-points, light settings) to 38 s (256 k-points, spin-polarised, light settings) on 4 vCPUs (AMD EPYC), summing to 3.3 min.", "r²SCAN single point (24 atoms, 128 k-points, spin-polarised, light settings): 14 s on 16 vCPUs (AMD EPYC).", "r²SCAN relaxation (12 atoms, 288 k-points, 9 steps): 12 s on 16 vCPUs (AMD EPYC).", "r²SCAN single point with band energies (12 atoms, 324 k-points, bands at 164 k-points): 15 s on 16 vCPUs (AMD EPYC).", "Together these used 25 vCPU-minutes."]}}